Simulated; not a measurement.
{"formula": "LaMnRhP2", "space_group": "I-4m2", "property": "magnetic moments under pressure", "method": {"name": "r²SCAN, from cells of slightly less and more volume with the shape and atoms relaxed, at 0 K", "program": "dft", "known_error": "In our tests of r²SCAN on three strongly magnetic metals, the net moment's fall with pressure was within 12% of the measured one in two of them, but three times too small in YFe₂, and in 29 crystals whose d ln m/d ln V was 1 or more, another meta-GGA found no magnetic order in half, and typically differed by a factor of two in the rest."}, "notes": ["The remaining notes are on the crystal's structure and ground state.", "r²SCAN can give a metal moments that are too large, or that the real one lacks, and can choose the wrong order."], "caution": "The crystal's structure or ground state is in some doubt; see the notes after the results.", "structure": {"cell": {"a": 3.95, "c": 11.455}, "sites": [["La", "2a", 0, 0, 0], ["Mn", "2c", 0, 0.5, 0.25], ["Rh", "2d", 0, 0.5, 0.75], ["P", "4e", 0, 0, 0.3659]], "relaxed_in": "r²SCAN", "starting_structure": "a calculated one from the Alexandria database"}, "values": {"log_moment_slope_with_log_volume": 0.53, "hydrostatic_bulk_modulus_GPa": 96.3}, "ground_state": {"method": "r²SCAN", "program": "dft", "energy_above_hull_meV_per_atom": 70, "magnetic_order": "antiferromagnetic"}, "notes_on_the_results": {"notes": ["With 2% less and more volume (steps of 0.02 in ln V), and the shape and atoms relaxed, in the same magnetic order, the pressure changes by +1.97 and −1.88 GPa, which is a bulk modulus of 96.3 GPa. Each 1% of volume changes a by 0.16% and c by 0.68%.", "The integral of the spin density's size, which is 0.82 μB per atom, changes by −1.06% when squeezed and by +1.05% when stretched, so d ln m/d ln V is 0.53.", "The remaining notes are on the crystal's structure and ground state.", "In its magnetic order, a distortion shifts atoms by up to 0.06 Å, which is averaged out in the structure that is given."]}, "run_times": {"this_property": ["r²SCAN relaxation in a fixed cell, 11 runs (20 atoms, 288 k-points, spin-polarised): from 1.7 min (2 steps) to 4.8 min (4 steps) on 16 vCPUs (AMD EPYC), summing to 36 min."]}}